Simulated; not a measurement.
{"formula": "Ba2CaTe3", "space_group": "Fddd", "property": "relaxed structure and formation energy", "method": {"name": "r²SCAN+rVV10", "program": "dft"}, "notes": ["A learned potential took the relaxation's first steps, and DFT finished it. No distortion of lower symmetry was looked for, except any that an order of spins or orbitals brings, so the crystal may be unstable against one.", "The values with spin–orbit coupling rest on a further run, with no atom moved. All the others leave it out.", "The hull is built from a list of measured and predicted phases of these elements, in the same method. Most of those were relaxed by a learned potential and then loosely by DFT, which in a few left the potential's cell as it was.", "A label such as Ba1 counts that element's sites, in the structure's order.", "The formation energy is relative to bcc Ba, fcc Ca and trigonal Te.", "The gap in r²SCAN+rVV10 is typically 20 to 30% too narrow, by our tests.", "With spin–orbit coupling a gap in r²SCAN+rVV10 is usually too narrow, so it needn't be nearer the real one than the gap without."], "caution": "Some of these results are doubtful; see the notes after them.", "structure": {"origin_choice": 2, "cell": {"a": 9.608, "b": 13.616, "c": 28.826}, "sites": [["Ba", "16g", 0.125, 0.125, 0.0431], ["Ba", "16g", 0.125, 0.125, 0.3731], ["Ca", "16g", 0.125, 0.125, 0.5412], ["Te", "16e", 0.3948, 0.125, 0.125], ["Te", "32h", 0.1152, 0.3663, 0.7119]], "relaxed_in": "r²SCAN+rVV10", "before_relaxation": {"source": "a calculated one from the Alexandria database", "space_group": "Fddd", "origin_choice": 2, "cell": {"a": 9.694, "b": 13.751, "c": 29.119}, "sites": [["Ba", "16g", 0.125, 0.125, 0.043], ["Ba", "16g", 0.125, 0.125, 0.3732], ["Ca", "16g", 0.125, 0.125, 0.5412], ["Te", "16e", 0.3951, 0.125, 0.125], ["Te", "32h", 0.1151, 0.3661, 0.712]]}}, "values": {"formation_energy_eV_per_atom": -2.02, "energy_above_hull_meV_per_atom": 32, "cohesive_energy_eV_per_atom": 4.38, "band_gap_eV": 1.83, "gap_is_direct": true, "least_direct_gap_eV": 1.83, "density_g_per_cm3": 4.91, "volume_Å3_per_atom": 39.28, "magnetic_order": "none", "formation_energy_with_spin_orbit_eV_per_atom": -2.013, "band_gap_with_spin_orbit_eV": 1.56, "least_direct_gap_with_spin_orbit_eV": 1.56, "dimensions_of_bonding": 3, "is_polar": false, "nearest_neighbours_Å": {"Ca–Te": 3.25, "Ba–Te": 3.41}, "neighbours": {"Ba1": "6 Te (2 at 3.42, 2 at 3.51 and 2 at 3.53 Å) [BaTe₆ octahedron, angles 85 to 95°]", "Ba2": "6 Te (2 at 3.41, 2 at 3.45 and 2 at 3.50 Å) [BaTe₆ octahedron, angles 84 to 95°]", "Ca": "6 Te (2 at 3.25, 2 at 3.27 and 2 at 3.29 Å) [CaTe₆ octahedron, angles 85 to 92°]", "Te1": "2 Ca at 3.27 Å and 4 Ba (2 at 3.41 and 2 at 3.51 Å)", "Te2": "2 Ca at 3.25 and 3.29 Å and 4 Ba at 3.42 to 3.53 Å"}, "lowest_mixture_of_other_formulas": [{"formula": "BaTe", "space_group": "Fm-3m", "share_of_atoms": 0.667, "formation_energy_eV_per_atom": -2.114, "structure_is_from": "the Materials Project"}, {"formula": "CaTe", "space_group": "Fm-3m", "share_of_atoms": 0.333, "formation_energy_eV_per_atom": -1.927, "structure_is_from": "the Materials Project"}], "energy_above_that_mixture_meV_per_atom": 32}, "notes_on_the_results": {"notes": ["Through its 6 Te, Ba1 shares edges with 8 Ba and 4 Ca, and corners with 2 Ba (Ba–Te–Ba 174°) and 4 Ca. Through its 6 Te, Ba2 shares edges with 7 Ba and 5 Ca, and corners with 4 Ba (Ba–Te–Ba 174°) and 2 Ca. Through its 6 Te, Ca shares edges with 9 Ba and 3 Ca, and corners with 6 Ba.", "Another structure of this formula, one from OQMD in space group P-3m1, lies 7 meV per atom below the crystal. That structure has a formation energy of −2.027 eV per atom and 39.2 Å³ per atom, and is listed with 6 atoms in its primitive cell. On its own mesh of k-points, that structure's gap is 1.8 eV in r²SCAN+rVV10.", "No moments survive from a start with parallel spins.", "The band gap is direct, at Γ. The conduction bands are as low at the zone-boundary point k = (0, 1, 0), to within 0.01 eV. Here k is in the reciprocal axes of the conventional cell.", "Its band edges weren't searched for again with spin–orbit coupling, so its gap with that may be too wide."], "on_the_method": {"known_error": "On compounds with a large volume per atom in our tests, it missed measured formation enthalpies by 0.06 eV per atom and volumes by 1.7% on average. Its competing phases and elements may have used any of our builds. Put on one zero, their energies agreed within 0.13 meV per atom in nine of ten, but about one magnetic run in fifty ended in another state."}}, "run_times": {"relaxation_and_ground_state": ["The learned potential PET-MAD, first guess at the structure, which DFT may not use (24 atoms): 10 s on 4 vCPUs (Intel Xeon).", "r²SCAN+rVV10 single point (24 atoms, 15 k-points, spin-polarised): 17 s on 16 vCPUs (Intel Xeon).", "r²SCAN+rVV10 single point (24 atoms, 9 k-points): 21 s on 4 vCPUs (Intel Xeon).", "r²SCAN+rVV10 relaxation, 2 runs (24 atoms): 20 s (15 k-points, 5 steps) and 54 s (48 k-points, 2 steps) on 16 vCPUs.", "r²SCAN+rVV10 single point with band energies, 3 runs (24 atoms, 15 k-points): from 14 s (bands at 10 k-points) to 37 s (bands at 42 k-points) on 16 vCPUs, summing to 74 s.", "r²SCAN+rVV10+SOC single point with band energies (24 atoms, 9 k-points, bands at 9 k-points): 37 s on 16 vCPUs (AMD EPYC).", "Together these used 56 vCPU-minutes."]}}